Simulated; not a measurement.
{"material": "rutile TiO₂ with 1 La for Ti and 1 Cl for O in 8 formula units, in the lowest arrangement found, stress-free", "wanted": "its permittivity, soft modes and gap, as a capacitor's dielectric", "series": ["rutile TiO₂ with 1 M for Ti and 1 Cl for O in 8 formula units, in the lowest arrangement found, stress-free: M changes", "rutile TiO₂ with 1 La for Ti in 8 formula units, made neutral, in the lowest arrangement found, stress-free: what makes it neutral changes", "rutile TiO₂ with n times 1 La for Ti and 1 Cl for O, in the lowest arrangement found, stress-free: the share changes"], "method": "Plane-wave PAW DFT in VASP 6.6.1 (a patched build, r10), at 0 K and without spin, in a neutral periodic cell, Ti₇LaO₁₅Cl. It has a cutoff of 600 eV, mostly the GW potentials, a correction for Pulay stress, and 16 k-points, moved a quarter of a step off Γ. The learned potential PET-MAD relaxed all 5 distinct arrangements of the added and missing atoms. It then searched for distortions from 184 shaken starts, and PBEsol relaxed its lowest 2 minima and went on from the lowest. The arrangements had two searches, of which the second and longer favoured symmetric ones, and replaced the first only if PBEsol put it 3 meV per formula unit lower. Each functional relaxed the atoms and the lattice itself, and went on downhill wherever a vibration at Γ was unstable, alone or with a strain, whose stiffness was taken from the learned potential. So only distortions with this cell's period were tried. Force constants are by central differences: along all 69 directions in PBEsol, and along the soft and polar ones (13 in r²SCAN+rVV10 and 13 in the LDA) in the others, with PBEsol's between the rest. Optical permittivities and Born charges are by perturbation theory, which VASP doesn't have for meta-GGAs. So each permittivity that is labelled r²SCAN+rVV10 has that functional's structure and forces, but PBEsol's optical part and Born charges on that structure. For fields of 1 MV/cm, the atoms are relaxed at fixed strain under the field's forces on their zero-field Born charges, with the symmetry that the field leaves. Gaps are on a finer mesh through Γ. A hybrid's is for the r²SCAN+rVV10 structure, as PBEsol's gap there plus the hybrid's change from it on a coarse mesh. The dielectric-dependent hybrid is PBE0 with its share of exact exchange set to 1 over PBEsol's mean optical permittivity there.", "definitions": "Permittivities are relative and at fixed strain, for one domain with classical ions at 0 K, and have no part from moving walls, hopping defects or carriers. a, b and c are the conventional axes of the ideal rutile structure, as this cell deforms them. Where it shears them, values along a, b and c are along the three perpendicular directions that lie nearest to them. A mean is a third of the trace. A numerical range is for every force constant being 0.1 eV/Å² stiffer or softer, and a permittivity is given as over a value where a direction that carries a dipole is too flat to resolve. The permittivity between two fields is the change in electric displacement over the change in field, each applied to the relaxed cell. An axis's soft mode is the lowest transverse vibration that gives at least a tenth of the ions' permittivity along it, or else the one that gives most. Where several give about a tenth, a slight change in the forces can change which that is. A negative frequency is an imaginary one. A polar distortion is one that allows a polarisation which the ions on their ideal sites wouldn't, and may be only a dopant's off-centring. Shifts are from the nearest ideal sites, less the anions' mean shift. Their polarisation has no part from the electrons, and includes that of the atoms that move around a dopant or vacancy, which isn't ferroelectricity. Space groups hold within 0.012 Å, and coordinations are Hoppe's effective ones. A cell's framework is the bonds of the cations on Ti's sites, up to 1.3 times each one's mean length. The cell counts as its phase while it keeps most of the ideal framework's bonds, gains few others, and keeps roughly its shape, so it may be tilted, distorted, or rebuilt around a dopant.", "known_errors": ["Against measurements, where the first method is judged by marks that were set beforehand. In these checks alone, a cell with any polar distortion counts as having a 1/ε of 0, since none of the measured crystals is ferroelectric.", "1/ε of rutile, anatase, SnO₂ and GeO₂ at room temperature, in r²SCAN+rVV10, PBEsol and the LDA: 7 values are off by a mean 27%, 31% and 21%, or with signs −23%, −31% and −19% (mark 20%). That misses.", "1/ε of rutile, titanates and BaZrO₃ under 50 K, in r²SCAN+rVV10, PBEsol and the LDA: 6 values are off by a mean 32%, 49% and 31%, or with signs −27%, −49% and −2.7% (mark 20%). That misses.", "1/ε between undoped oxides or their axes, in r²SCAN+rVV10, PBEsol and the LDA: 20 changes are off by 23%, 24% and 26% of their mean size (mark 50%); the sign is right in 20, 20 and 20 of 20 (mark 80%). That passes. Scored again afterwards, with each polar cell's own permittivity: 20 changes are off by 24%, 26% and 26% of their mean size; the sign is right in 20, 19 and 20 of 20.", "1/ε with doping or alloying, in rutile, perovskites and MgO, where Al in rutile has only a sign, in r²SCAN+rVV10, PBEsol and the LDA: 7 changes are off by 132%, 122% and 136% of their mean size (mark 50%); the sign is right in 8, 5 and 7 of 10 (mark 80%). That misses. Scored again afterwards, with each polar cell's own permittivity: 7 changes are off by 62%, 72% and 63% of their mean size; the sign is right in 8, 6 and 7 of 10.", "SrTiO₃'s permittivity between ±1 MV/cm at room temperature, from a fit that is probably extrapolated, and which of two directions in rutile a field lowers more, in r²SCAN+rVV10, PBEsol and the LDA: 1 value is off by 39%, 54% and 17%, or with signs 39%, 54% and 17% (mark 30%); the sign is right in 1, 1 and 1 of 1 (mark 100%). That misses.", "Undoped oxides' soft modes at room temperature, in r²SCAN+rVV10, PBEsol and the LDA: 11 values are off by a mean 17%, 27% and 15%, or with signs −14%, −27% and −9% (mark 15%). That misses.", "Undoped oxides' lattice constants at room temperature, in r²SCAN+rVV10, PBEsol and the LDA: 12 values are off by a mean 0.2%, 0.3% and 1.2%, or with signs −0.2%, −0.3% and −1.2% (mark 0.5%). That passes.", "Undoped oxides' optical permittivity, which for the first method is PBEsol's on its structure, in r²SCAN+rVV10, PBEsol and the LDA: 7 values are off by a mean 15%, 16% and 15%, or with signs 15%, 16% and 15% (mark 10%). That misses.", "Undoped oxides' gaps, mostly optical ones, in HSE06, the dielectric-dependent hybrid, r²SCAN+rVV10, PBEsol and the LDA: 18 values are off by a mean 8%, 6%, 29%, 42% and 40%, or with signs −2.6%, 3.0%, −29%, −42% and −40% (mark 10%); 11 changes are off by 38%, 20%, 38%, 48% and 43% of their mean size (mark 50%); the sign is right in 10, 11, 10, 9 and 10 of 11 (mark 80%). That passes.", "Undoped rutile TiO₂ is much too soft here. Its permittivity in r²SCAN+rVV10 is about 270 along a and 440 along c, against a measured 90 and 167 at room temperature, and 115 and 251 at 4 K (Samara and Peercy). So it probably turns polar too readily with strain or dopants. In PBEsol even the stress-free crystal distorts, by its vibration at (½, ½, ¼), which the real one doesn't.", "A ferroelectric cell's permittivity is that of one frozen domain. So a dopant or strain that makes it more polar can lower it here, and yet raise it at room temperature, by bringing the Curie point nearer. No such permittivity has a check against measurements.", "A finer k-mesh moved a soft mode's force constant by up to 0.1 eV/Å² in rutile, anatase and SrTiO₃, which is about 3% of a permittivity of 100, and 30% of one of 1,000. Equivalent axes can differ by as much. Four cases were repeated whole on finer meshes, which moved their gaps by under 1%.", "In the first 63 repeats in Quantum ESPRESSO, with other potentials, PBEsol's 1/ε differed by a median 3%. Soft crystals differed more: KTaO₃'s permittivity was about 330 here and 2,500 there, and BaO's 109 and 75.", "A doped cell is one arrangement, and not an average over them. So the arrangement, and the cell's shape, can decide the sign of a change, and of a trend with the share.", "The learned potential slightly favours polar forms. Of the first 135 cells that were searched again from another seed, two ended lower, by 1 and 4 meV per formula unit. "], "doubts": ["Some of these results are doubtful; see the notes after them."], "static_permittivity_along_a_b_c": {"r²SCAN+rVV10": [51.2, 51.2, 37.3], "PBEsol": [64.9, 64.9, 39.5], "LDA": [53.7, 53.7, 37.3]}, "mean_static_permittivity": {"r²SCAN+rVV10": 46.5, "PBEsol": 56.4, "LDA": 48.2}, "principal_static_permittivities": {"r²SCAN+rVV10": [16.2, 37.3, 86.1], "PBEsol": [16.5, 39.5, 113], "LDA": [16.2, 37.3, 91.1]}, "optical_permittivity_along_a_b_c": {"PBEsol on the r²SCAN+rVV10 structure": [5.81, 5.81, 6.49], "PBEsol": [5.77, 5.77, 6.51], "LDA": [5.9, 5.9, 6.64]}, "along b (the most polarisable axis in PBEsol)": {"static_permittivity's_numerical_range": {"r²SCAN+rVV10": [49.2, 53.7], "PBEsol": [59.0, "no upper bound"], "LDA": [47.5, "no upper bound"]}, "permittivity_between_fields_of_±1_MV_per_cm": {"r²SCAN+rVV10": 50.1, "PBEsol": 61.1, "LDA": 50.3}, "polarisation_gained_in_each_field_uC_per_cm2": {"r²SCAN+rVV10": [4.35, 4.35], "PBEsol": [5.34, 5.31], "LDA": [4.37, 4.37]}, "energy_stored_in_each_field_J_per_cm3": {"r²SCAN+rVV10": [2.15, 2.14], "PBEsol": [2.57, 2.55], "LDA": [2.13, 2.13]}}, "soft_mode_along_a_b_c_per_cm": {"r²SCAN+rVV10": [80, 80, 210], "PBEsol": [71, 71, 155], "LDA": [22, 22, 212]}, "its_share_of_the_ions'_permittivity": {"r²SCAN+rVV10": [0.25, 0.25, 0.28], "PBEsol": [0.31, 0.31, 0.11], "LDA": [0.17, 0.17, 0.25]}, "the_cell's_lowest_and_highest_optical_vibration_per_cm": {"PBEsol": [25, 815]}, "gap_eV": {"r²SCAN+rVV10": 2.82, "PBEsol": 2.46, "LDA": 2.38, "HSE06": 4.02, "dielectric-dependent hybrid": 3.97}, "dielectric-dependent_hybrid's_share_of_exact_exchange": 0.166, "space_group": {"r²SCAN+rVV10": "Imm2, whose arrangement is itself polar", "PBEsol": "Imm2, whose arrangement is itself polar", "LDA": "Imm2, whose arrangement is itself polar"}, "a_b_c_A": {"r²SCAN+rVV10": [4.891, 4.891, 3.054], "PBEsol": [4.904, 4.904, 3.038], "LDA": [4.84, 4.84, 3.021]}, "angles_deg": {"r²SCAN+rVV10": [90.0, 90.0, 82.1], "PBEsol": [90.0, 90.0, 81.9], "LDA": [90.0, 90.0, 82.5]}, "volume_per_formula_unit_A3": {"r²SCAN+rVV10": 36.18, "PBEsol": 36.17, "LDA": 35.08}, "mean_polar_shift_of_Ti_along_a_b_c_A": {"r²SCAN+rVV10": [-0.101, -0.101, 0.0], "PBEsol": [-0.102, -0.102, 0.0], "LDA": [-0.101, -0.101, 0.0]}, "polarisation_of_the_ions'_shifts_by_formal_charges_uC_per_cm2": {"r²SCAN+rVV10": 16.7, "PBEsol": 17.1, "LDA": 17.7}, "what_explains_them_in_r²SCAN+rVV10": {"by_element": {"Ti": {"mean_bond_A": 1.915, "shortest_bond_A": 1.745, "coordination": 5.0, "largest_shift_A": 0.58, "mean_PBEsol_born_charge_along_a_b_c_e": [5.3, 5.3, 6.09]}, "La": {"mean_bond_A": 2.377, "shortest_bond_A": 2.312, "coordination": 5.8, "largest_shift_A": 0.33, "mean_PBEsol_born_charge_along_a_b_c_e": [4.43, 4.43, 5.73]}, "O": {"largest_shift_A": 0.45, "mean_PBEsol_born_charge_along_a_b_c_e": [-2.68, -2.68, -3.11]}, "Cl": {"largest_shift_A": 0.0, "mean_PBEsol_born_charge_along_a_b_c_e": [-1.34, -1.34, -1.62]}}, "framework's_bonds": {"ideal": 48, "lost": 5, "new": 0}, "valence_edge": {"over_the_mean_potential_at_the_oxygen_cores_eV": 122.44, "elements'_shares": {"O": 0.97}}, "conduction_edge": {"over_the_mean_potential_at_the_oxygen_cores_eV": 125.26, "elements'_shares": {"Ti": 0.93, "O": 0.06}}}, "changes": {"from": "rutile TiO₂, stress-free", "1000 over the mean static permittivity": {"r²SCAN+rVV10": 18.4, "PBEsol": 15.6, "LDA": 16.6, "methods_agree_on_the_sign": "yes"}, "the permittivity between fields of ±1 MV/cm along the most polarisable axis": {"r²SCAN+rVV10": -253.9, "PBEsol": -353.9, "LDA": -221.7, "methods_agree_on_the_sign": "yes"}, "the gap, in eV": {"r²SCAN+rVV10": 0.61, "PBEsol": 0.59, "LDA": 0.54, "HSE06": 0.62, "dielectric-dependent hybrid": 0.97, "methods_agree_on_the_sign": "yes"}}, "r²SCAN+rVV10_structure": {"cell_A": [[5.214, 5.214, 0.0], [4.544, -4.544, 0.0], [-4.879, -0.335, -6.108]], "fractional_positions": {"Ti": "0.3565 0.9041 0.8083; 0.0482 0.5959 0.1917; 0.8944 0.3653 0.7305; 0.6639 0.1347 0.2695; 0.9147 0.9869 0.9738; 0.8224 0.7500 0.5000; 0.4409 0.5131 0.0262", "La": "0.2982 0.2500 0.5000", "O": "0.3773 0.2055 0.8119; 0.3773 0.6064 0.8119; 0.0715 0.7500 0.5000; 0.0654 0.2945 0.1881; 0.0654 0.8936 0.1881; 0.1820 0.5051 0.0101; 0.8914 0.0603 0.7392; 0.8914 0.6789 0.7392; 0.6117 0.2500 0.5000; 0.9485 0.2500 0.5000; 0.6521 0.4397 0.2608; 0.3522 0.0253 0.0505; 0.6719 0.9949 0.9899; 0.6521 0.8211 0.2608; 0.8017 0.4747 0.9495", "Cl": "0.4488 0.7500 0.5000"}}, "notes_on_the_results": {"doubts": ["In PBEsol and the LDA a vibration that carries a dipole is so soft that the static permittivity along b (the most polarisable axis in PBEsol) is uncertain by more than 20%.", "In r²SCAN+rVV10, PBEsol and the LDA the cell is polar, so its permittivity may be a frozen ferroelectric's, and far from that at room temperature."]}, "run_times": ["a search with the learned potential PET-MAD, 3 runs (24 atoms): 104 to 153 s each on 16 vCPUs (Intel Xeon).", "a search with the learned potential PET-MAD, 3 runs (24 atoms): 181 to 385 s each on 32 vCPUs (AMD EPYC).", "PBEsol relaxation in VASP, 10 runs (24 atoms): 100 to 662 s each on 16 vCPUs (AMD EPYC, Intel Xeon).", "PBEsol forces on displaced atoms in VASP, 8 runs (24 atoms): 1,077 to 1,586 s each on 16 vCPUs (AMD EPYC, Intel Xeon).", "r²SCAN+rVV10 relaxation in VASP, 3 runs (24 atoms): 538 to 1,254 s each on 16 vCPUs (AMD EPYC).", "PBEsol permittivity and Born charges by perturbation theory in VASP, 3 runs (24 atoms): 967 to 2,928 s each on 16 vCPUs (AMD EPYC, Intel Xeon).", "r²SCAN+rVV10 forces on displaced atoms in VASP, 9 runs (24 atoms): 746 to 1,453 s each on 16 vCPUs (AMD EPYC).", "r²SCAN+rVV10 relaxation under constant forces in VASP, 2 runs (24 atoms): 1,422 to 1,745 s each on 16 vCPUs (AMD EPYC).", "r²SCAN+rVV10 levels on a fine mesh in VASP (24 atoms): 626 s on 16 vCPUs (AMD EPYC).", "PBEsol relaxation under constant forces in VASP, 2 runs (24 atoms): 379 to 505 s each on 16 vCPUs (AMD EPYC, Intel Xeon).", "PBEsol levels on a fine mesh in VASP, 4 runs (24 atoms): 249 to 454 s each on 16 vCPUs (AMD EPYC, Intel Xeon).", "LDA relaxation in VASP, 3 runs (24 atoms): 170 to 493 s each on 16 vCPUs (AMD EPYC).", "LDA forces on displaced atoms in VASP, 6 runs (24 atoms): 116 to 1,184 s each on 16 vCPUs (AMD EPYC).", "LDA permittivity and Born charges by perturbation theory in VASP (24 atoms): 1,890 s on 16 vCPUs (AMD EPYC).", "LDA relaxation under constant forces in VASP, 2 runs (24 atoms): 391 to 494 s each on 16 vCPUs (AMD EPYC).", "LDA levels on a fine mesh in VASP (24 atoms): 306 s on 16 vCPUs (AMD EPYC).", "HSE06 single point in VASP, 3 runs (24 atoms): 560 to 784 s each on 32 vCPUs (AMD EPYC, Intel Xeon).", "dielectric-dependent hybrid single point in VASP (24 atoms): 697 s on 32 vCPUs (AMD EPYC).", "a relaxation with the learned potential PET-MAD (24 atoms): 52 s on 8 vCPUs (AMD EPYC)."]}